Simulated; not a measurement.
{"formula": "KFeP", "space_group": "P4/nmm", "property": "electric field gradients and quadrupole couplings", "method": {"name": "r²SCAN+rVV10", "program": "dft", "known_error": "In our tests on 74 crystals, none a known magnet or with a U, 83 quadrupole couplings lay typically 10% from the measured ones, but small ones can be far off, and in four salts with nearly degenerate d orbitals Fe's Mössbauer splittings were mostly 1.6 to 3 times too large."}, "notes": ["The gradients are for atoms at rest. Vzz is the tensor's principal value of largest size. A coupling is the size of eQVzz/h, for the isotope's tabulated quadrupole moment Q (Stone, IAEA, INDC(NDS)-0833, 2021).", "The remaining notes are on the crystal's structure and ground state.", "In square sheets of Fe in tetrahedra, r²SCAN gives moments that are too large, and often a gap. Real crystals with such sheets are mostly metals, with smaller moments or, as in FeSe and LiFeAs, no magnetic order.", "r²SCAN+rVV10 can give a metal moments that are too large, or that the real one lacks, and can choose the wrong order."], "caution": "Some of these results are doubtful; see the notes after them.", "values": {"sites": {"K": {"Vzz_1e21_V_per_m2": -1.05, "asymmetry": 0.1, "Vzz_axis": "along c", "isotope": "39K", "quadrupole_coupling_size_MHz": 1.53, "highest_NQR_line_MHz": 0.765}, "Fe": {"Vzz_1e21_V_per_m2": 3.16, "asymmetry": 0.08}, "P": {"Vzz_1e21_V_per_m2": 1.29, "asymmetry": 0.77}}}, "structure": {"origin_choice": 2, "cell": {"a": 3.837, "c": 10.659}, "sites": [["K", "2c", 0.25, 0.25, 0.2884], ["Fe", "2a", 0.75, 0.25, 0], ["P", "2c", 0.25, 0.25, 0.8798]], "relaxed_in": "r²SCAN+rVV10", "starting_structure": "a calculated one, made by putting other elements into a structure from the Materials Project or the Crystallography Open Database and relaxing it with the learned potential PET-OMat"}, "ground_state": {"method": "r²SCAN+rVV10", "program": "dft", "energy_above_hull_meV_per_atom": 0, "magnetic_order": "antiferromagnetic"}, "notes_on_the_results": {"notes": ["At Fe and P, a coarser mesh of k-points may change the gradient by up to a quarter, or by 0.04 × 10²¹ V/m² where it is small.", "The gradients are those of the magnetic state, whose order, uneven filling of the orbitals or slight distortion can give a site a gradient or an asymmetry that the structure's symmetry forbids. Where it makes a site's atoms differ, the largest is given. Vzz runs from −1.05 to −0.85 at K and from +1.01 to +1.29 at P. An NQR line leaves out the hyperfine field of that order, which would split it.", "The remaining notes are on the crystal's structure and ground state.", "In its magnetic order, a distortion strains the crystal by up to 1.6% and shifts atoms by up to 0.03 Å, which is averaged out in the structure that is given."]}, "run_times": {"this_property": ["r²SCAN+rVV10 single point with electric field gradients, 2 runs (24 atoms, spin-polarised): 86 s (168 k-points) and 1.9 min (288 k-points) on 16 vCPUs (Intel Xeon)."]}}